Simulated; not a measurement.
{"reaction": "SnMe3(SiH3) → SnMe3 + SiH3", "what": "Loss of SiH3 from trimethyl(silyl)tin as a radical, in the gas", "ligands": {"Me": "methyl", "SiH3": "silyl"}, "about": "Each species is calculated as one uncharged molecule in vacuum, in its lowest form found, whatever its form in a real solid, liquid or vapour. Molecules are chosen to fill series, and some have never been made.", "series": ["Loss of SiH3 from MMe3(SiH3) as a radical, in the gas", "Loss of X from SnMe3X as a radical, in the gas", "Loss of SiH3 from Sn(SiH3)Z3 as a radical, in the gas"], "method": {"program": "The DFT code, in Gaussian basis sets, with all electrons and scalar relativity (X2C).", "structures": "Shapes, conformers and spins were searched with the learned potential OrbMol-v2. The lowest few of each spin were then relaxed in PBE0-D3(BJ), which also gave the harmonic vibrations. That used x2c-TZVPPall on C and H, and the energies' basis on other atoms.", "energies": "Single points on those structures, each with a search for lower electronic states, in x2c-TZVPPall (quadruple zeta from K on) with added diffuse functions, and with no counterpoise correction. Open shells are unrestricted, and so is a singlet where that lowers it. Each species has the spin that is lowest in ωB97M-V, which is the main method. ωB97M(2) is a double hybrid.", "CCSD(T)": "On restricted Hartree–Fock orbitals, in x2c-TZVPPall, plus MP2's change on going to x2c-QZVPPall with added diffuse functions. Hf to Hg instead have cc-pwCVTZ-PP and cc-pwCVQZ-PP, with core potentials. The valence is correlated, with any shells just under it, and the rest is frozen. It isn't extrapolated to a complete basis.", "thermal_terms": "An ideal gas at 1 bar, of rigid rotors with PBE0-D3(BJ)'s unscaled harmonic vibrations. The entropy of modes under about 100 cm⁻¹ is damped by Grimme's formula. Only one conformer counts, so entropies and free energies of floppy molecules are rough. All the methods share these terms, and the spin–orbit shift.", "charges_and_bond_orders": "Intrinsic charges and spin populations come from the DFT code's own form of intrinsic atomic orbitals, and bond orders are Wiberg–Mayer indices in similar orbitals.", "spin_orbit_coupling": "Its shift is that of self-consistent two-component PBE0, in a triple-zeta basis with spin–orbit core potentials on heavy atoms. A light degenerate radical has its first-order lowering instead, and a free F, Cl or Br atom has its hydride's shift plus that lowering (an atom's from the DFT code's built-in PBE atom)."}, "check_against_measurements": "On 36 measured main-group bond enthalpies (nearly all to H, halogens or alkyls, and none of them to Ga or In), ωB97M-V is off by a mean of 10 kJ/mol (3.1%), and passes the marks that were set beforehand. Its changes between like molecules are 18% off, and 40 of the 40 clear ones have the right sign. The other methods' mean errors are PBE0-D3(BJ) 4.7% on 39, r²SCAN-D4 5.4% on 39, ωB97M(2) 3.3%, CCSD(T) 3.3% on 38. Cases that the two ωB97M functionals were probably fitted to don't count for those.", "check_of_the_search": "Of 139 random reactions that were searched again, with 2.5 times the effort and other random starts, 0 of 263 species and 2 of 32 saddles came out over 4 kJ/mol lower. The largest fall in a barrier was 41 kJ/mol (13%). The reaction enthalpies moved by a mean of 0.1 kJ/mol (0.04%). That leaves out 1 whose repeat hadn't ended.", "products_less_reactants": {"enthalpy_at_298_K_kJ_per_mol": {"ωB97M-V": 281.2, "PBE0-D3(BJ)": 274.2, "r²SCAN-D4": 259.5, "ωB97M(2)": 283.6, "CCSD(T)": 280.7}, "agreement": "The 5 values agree on its sign. They span 24 kJ/mol, or 9% of ωB97M-V's.", "its_parts_kJ_per_mol": {"ωB97M-V electronic energy": 290.9, "spin–orbit shift": -0.2, "PBE0-D3(BJ) zero-point energy": -11.5, "heating to 298 K": 2.0}, "PBE0-D3(BJ)_entropy_at_298_K_J_per_mol_K": 160, "ωB97M-V_Gibbs_energy_at_1_bar_kJ_per_mol": {"298 K": 234, "500 K": 200, "700 K": 167}, "D3(BJ)_dispersion's_part_of_PBE0's_value_kJ_per_mol": 8.8}, "the_broken_bond_in_PBE0-D3(BJ)": {"ligand": "SiH3", "distances_Å": {"Sn–Si": 2.573}, "bond_order": 0.94, "relaxed_force_constant_N_per_m": 133, "ligand's_intrinsic_charge_e": -0.1, "ligand's_Bader_charge_e": -0.13, "electronic_energy_to_part_the_unrelaxed_fragments_kJ_per_mol": 286, "their_relaxation_afterwards_kJ_per_mol": {"the rest": 0, "the ligand": -2}}, "ceilings_on_the_rate": {"method": "A rough ceiling, as no path was searched: the equilibrium constant, times the rate at which the two products would rejoin if every collision of hard spheres 5 Å across did so, and at most kT/h. A barrier to rejoining, a change of spin or the need to line up makes the real rate lower, perhaps by powers of ten. It's the forward rate alone, in the high-pressure limit, so a small molecule at a reactor's pressure can be far slower, and a surface far faster. The rates aren't checked against measurements, and an error of 10 kJ/mol changes one 8-fold at 300 °C. The methods share their entropies, whose error can be tenfold too, and isn't in the spread.", "200 °C": {"log10_of_the_rate_per_s": {"ωB97M-V": -12.7, "PBE0-D3(BJ)": -11.9, "r²SCAN-D4": -10.3, "ωB97M(2)": -13.0, "CCSD(T)": -12.7}, "spread_across_methods_in_powers_of_ten": 2.7, "in_ωB97M-V": {"set_by": "the products' parting", "ΔH_kJ_per_mol": 280, "log10_of_the_prefactor_of_exp(−ΔH/RT)_per_s": 18.2}}, "300 °C": {"log10_of_the_rate_per_s": {"ωB97M-V": -7.3, "PBE0-D3(BJ)": -6.7, "r²SCAN-D4": -5.3, "ωB97M(2)": -7.5, "CCSD(T)": -7.3}, "spread_across_methods_in_powers_of_ten": 2.2, "in_ωB97M-V": {"set_by": "the products' parting", "ΔH_kJ_per_mol": 278, "log10_of_the_prefactor_of_exp(−ΔH/RT)_per_s": 18.1}}, "400 °C": {"log10_of_the_rate_per_s": {"ωB97M-V": -3.5, "PBE0-D3(BJ)": -3.0, "r²SCAN-D4": -1.8, "ωB97M(2)": -3.7, "CCSD(T)": -3.5}, "spread_across_methods_in_powers_of_ten": 1.9, "in_ωB97M-V": {"set_by": "the products' parting", "ΔH_kJ_per_mol": 277, "log10_of_the_prefactor_of_exp(−ΔH/RT)_per_s": 18.0}}}, "species": [{"species": "SnMe3(SiH3)", "name": "trimethyl(silyl)tin", "formula": "C3H12SiSn", "spin": "singlet", "starts_relaxed": {"by the learned potential": 16, "by DFT, until clearly higher": 1}, "in_PBE0-D3(BJ)": {"bonds_to_the_centre": [{"ligand": "Me", "count": 3, "distances_Å": {"Sn–C": 2.15}, "bond_order": 0.89, "relaxed_force_constant_N_per_m": 209, "ligand's_intrinsic_charge_e": -0.28}, {"ligand": "SiH3", "count": 1, "distances_Å": {"Sn–Si": 2.573}, "bond_order": 0.94, "relaxed_force_constant_N_per_m": 133, "ligand's_intrinsic_charge_e": -0.1}], "angles_degrees": {"C–Sn–C": [109], "C–Sn–Si": [110]}, "centre's_charge_e": {"intrinsic": 0.94, "Bader": 1.28}, "dipole_moment_D": 0.91, "highest_filled_level_eV": -7.3, "orbital_gap_eV": 6.92, "zero_point_energy_kJ_per_mol": 347.1, "entropy_at_298_K_J_per_mol_K": 431, "strongest_harmonic_infrared_bands_[cm⁻¹,km/mol]": [[782, 268], [862, 197], [940, 78], [2192, 86], [2204, 187]], "atoms_Å": "Sn 0.000 0.000 0.000; C -1.984 0.387 -0.734; H -2.710 -0.244 -0.221; H -2.025 0.172 -1.802; H -2.251 1.431 -0.575; C 1.384 1.246 -1.077; H 1.316 1.033 -2.144; H 2.404 1.055 -0.744; H 1.152 2.298 -0.913; C 0.485 -2.058 -0.391; H -0.217 -2.717 0.119; H 0.432 -2.250 -1.463; H 1.494 -2.282 -0.043; Si 0.131 0.487 2.523; H -0.817 -0.370 3.288; H -0.206 1.908 2.815; H 1.500 0.229 3.049"}}, {"species": "SnMe3", "name": "trimethyltin", "formula": "C3H9Sn", "spin": "doublet", "⟨S²⟩_in_ωB97M-V": 0.752, "starts_relaxed": {"by the learned potential": 16, "by DFT, until clearly higher": 1}, "in_PBE0-D3(BJ)": {"bonds_to_the_centre": [{"ligand": "Me", "count": 3, "distances_Å": {"Sn–C": 2.164}, "bond_order": 0.91, "relaxed_force_constant_N_per_m": 194, "ligand's_intrinsic_charge_e": -0.28}], "angles_degrees": {"C–Sn–C": [108]}, "centre's_charge_e": {"intrinsic": 0.84, "Bader": 1.14}, "centre's_intrinsic_spin_population": 0.81, "dipole_moment_D": 0.38, "highest_filled_level_eV": -5.3, "orbital_gap_eV": 2.93, "zero_point_energy_kJ_per_mol": 280.2, "entropy_at_298_K_J_per_mol_K": 373, "strongest_harmonic_infrared_bands_[cm⁻¹,km/mol]": [[513, 70], [776, 134], [3052, 39], [3145, 23], [3166, 16]], "atoms_Å": "Sn 0.000 0.000 0.000; C 1.465 -0.328 1.559; H 2.473 -0.183 1.174; H 1.284 0.391 2.361; H 1.377 -1.337 1.961; C -1.965 -0.223 0.880; H -2.063 0.494 1.698; H -2.096 -1.230 1.273; H -2.740 -0.026 0.140; C 0.196 2.050 -0.667; H -0.552 2.279 -1.426; H 0.046 2.709 0.191; H 1.188 2.225 -1.080"}}, {"species": "SiH3", "name": "silyl radical", "formula": "H3Si", "smiles": "[SiH3]", "spin": "doublet", "⟨S²⟩_in_ωB97M-V": 0.751}], "run_times": ["search over shapes, conformers and spins, with the learned potential OrbMol-v2, 3 runs (4 to 17 atoms): 11 to 76 s each on 4 vCPUs (AMD EPYC).", "PBE0-D3(BJ) relaxations and vibrations, in the DFT code (17 atoms): 151 s on 8 vCPUs (AMD EPYC).", "single points in four functionals, with PBE0's charges and bond orders, in the DFT code (17 atoms): 106 s on 8 vCPUs (AMD EPYC).", "PBE0-D3(BJ) relaxations and vibrations, in the DFT code, 2 runs (4 to 13 atoms): 9 to 248 s each on 4 vCPUs (AMD EPYC).", "single points in four functionals, with PBE0's charges and bond orders, in the DFT code, 2 runs (4 to 13 atoms): 11 to 102 s each on 4 vCPUs (AMD EPYC).", "PBE0 single points without and with spin–orbit coupling, in the DFT code, 3 runs (4 to 17 atoms): 4 to 35 s each on 4 vCPUs (AMD EPYC).", "CCSD(T) in a triple-zeta basis, and MP2 in a quadruple-zeta one, in the DFT code, 2 runs (13 to 17 atoms): 134 to 183 s each on 16 vCPUs (AMD EPYC).", "CCSD(T) in a triple-zeta basis, and MP2 in a quadruple-zeta one, in the DFT code (4 atoms): 4 s on 4 vCPUs (AMD EPYC).", "PBE0-D3(BJ) single points of the two unrelaxed fragments, in the DFT code (13 atoms): 7 s on 4 vCPUs (AMD EPYC)."]}